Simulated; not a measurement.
{"formula": "HfZrV4", "space_group": "F222", "property": "Bader charges", "method": {"name": "r²SCAN, with Bader's analysis of the density", "program": "our DFT code", "known_error": "In our tests on over 100 crystals, our DFT code's and VASP's mean charges of an element differed by 0.01 e in the median, and by about 0.3 e at most, in perchlorates, where our DFT code's match a calculation with all the electrons."}, "notes": ["A Bader charge is not an oxidation state: in a salt it's usually smaller, and in an alloy it also counts how the atoms share the space.", "Our own script averages the atoms' charges, and gives any maximum of the density on a bond between two like atoms of a non-metal or metalloid to those atoms.", "Electrons between the atoms, as in an electride, count as an atom's unless the density has a maximum there.", "The values leave out spin–orbit coupling.", "The remaining notes are on the crystal's structure and ground state.", "r²SCAN can give a metal moments that are too large, or that the real one lacks, and can choose the wrong order."], "caution": "The crystal's structure or ground state is in some doubt; see the notes after the results.", "values": {"mean_charges_e": {"Hf": 0.88, "Zr": 1.03, "V": -0.48}, "mean_basin_volumes_Å3": {"Hf": 17.5, "Zr": 16.4, "V": 17.1}}, "structure": {"cell": {"a": 6.838, "b": 7.723, "c": 7.737}, "sites": [["Hf", "4a", 0, 0, 0], ["Zr", "4c", 0.25, 0.25, 0.25], ["V", "16k", 0.125, 0.128, 0.6223]], "relaxed_in": "r²SCAN", "starting_structure": "a calculated one from the Materials Project"}, "ground_state": {"method": "r²SCAN", "program": "our DFT code", "energy_above_hull_meV_per_atom": 49, "magnetic_order": "antiferromagnetic"}, "notes_on_the_results": {"notes": ["The remaining notes are on the crystal's structure and ground state.", "The crystal's structure is within 0.1 Å of space group I-4m2.", "The crystal's relaxation began in space group F-43m with 6 atoms in the primitive cell, and didn't keep that symmetry.", "Against the structure on which the magnetic orders were first compared, the lowest one's relaxation strains the crystal by up to 8.1%."]}, "run_times": {"this_property": ["Our DFT code, r²SCAN single point with Bader charges (12 atoms, 500 k-points, spin-polarised): 48 s on 16 vCPUs (AMD EPYC)."]}}